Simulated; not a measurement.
{"formula": "Ta2V4Co3C3", "space_group": "C2/c", "property": "relaxed structure and formation energy", "method": {"name": "r²SCAN", "program": "dft", "known_error": "On magnetic metals in our tests, it missed measured formation enthalpies by 0.08 eV per atom and volumes by 2% on average. Its competing phases and elements may have used any of our builds. Put on one zero, their energies agreed within 0.13 meV per atom in nine of ten, but about one magnetic run in fifty ended in another state."}, "notes": ["A learned potential took the relaxation's first steps, and DFT finished it. No distortion of lower symmetry was looked for, except any that an order of spins or orbitals brings, so the crystal may be unstable against one.", "The values with spin–orbit coupling rest on a further run, with no atom moved and the spins started along c. All the others leave it out.", "The hull is built from a list of measured and predicted phases of these elements, in the same method. Most of those were relaxed by a learned potential and then loosely by DFT, which in a few left the potential's cell as it was.", "In our tests the cohesive energies of 22 transition metals missed by 0.4 eV per atom on average, and a compound carries its elements' errors in proportion.", "The states at the Fermi level are averaged over about 0.1 eV.", "A label such as V1 counts that element's sites, in the structure's order.", "Our list of phases has no other structure of this formula, so none was compared.", "r²SCAN puts the magnetic metals Cr, Fe and Co too low in energy beside many of their compounds, so one that has been made can seem unstable, most of all where that element is among its competing phases. In our tests, the formation energies of CoSb, Co₂P, Zr₂Co, HfCo₂, FeGe, FeSi and Cr₃Si lay about 0.1 to 0.2 eV per atom above measured ones, but those of Pt's alloys with Cr or Fe (CrPt₃, FePt, FePt₃ and Fe₃Pt) lay about as far below.", "r²SCAN can give a metal moments that are too large, or that the real one lacks, and can choose the wrong order."], "values": {"formation_energy_eV_per_atom": -0.407, "energy_above_hull_meV_per_atom": 54, "cohesive_energy_eV_per_atom": 6.38, "band_gap_eV": 0.0, "states_at_fermi_level_per_eV_per_atom": 0.53, "unenhanced_sommerfeld_coefficient_mJ_per_K2_per_mol_of_atoms": 1.24, "density_g_per_cm3": 9.46, "volume_Å3_per_atom": 11.39, "magnetic_order": "ferrimagnetic", "kind_of_order_is_decided_in_this_method": true, "net_moment_μB_per_formula_unit": 2.15, "formation_energy_with_spin_orbit_eV_per_atom": -0.406, "band_gap_with_spin_orbit_eV": 0.0, "states_at_fermi_level_with_spin_orbit_per_eV_per_atom": 0.53, "dimensions_of_bonding": 3, "is_polar": false, "nearest_neighbours_Å": {"V–C": 1.97, "Ta–C": 2.21, "V–Co": 2.49}, "neighbours": {"Ta": "3 C (1 at 2.21, 1 at 2.23 and 1 at 2.25 Å), 8 V at 2.89 to 3.03 Å, 6 Co at 2.96 to 3.06 Å and 2 Ta at 3.25 and 3.39 Å", "V1 and V2": "3 C at 1.97 to 2.03 Å, 3 Co at 2.49 to 2.52 Å, 5 V at 2.71 to 2.95 Å and 4 Ta at 2.89 to 3.03 Å", "Co1 and Co2": "4 V at 2.49 to 2.52 Å, 4 Co at 2.50 to 2.55 Å and 4 Ta at 2.96 to 3.06 Å", "C1 and C2": "4 V at 1.97 to 2.03 Å and 2 Ta at 2.21 to 2.25 Å [CV₄Ta₂ octahedron, angles 85 to 99°]"}, "lowest_mixture_of_other_formulas": [{"formula": "V2C", "space_group": "Pnma", "share_of_atoms": 0.5, "formation_energy_eV_per_atom": -0.572, "structure_is_by_analogy": true}, {"formula": "Ta2C", "space_group": "P-3m1", "share_of_atoms": 0.25, "formation_energy_eV_per_atom": -0.698, "structure_is_from": "the Materials Project"}, {"formula": "Co", "share_of_atoms": 0.25}], "energy_above_that_mixture_meV_per_atom": 54}, "structure": {"cell": {"a": 8.816, "b": 5.007, "c": 12.735, "beta": 103.53}, "sites": [["Ta", "8f", 0.0427, 0.0823, 0.8811], ["V", "8f", 0.1108, 0.4107, 0.0856], ["V", "8f", 0.2233, 0.4179, 0.4143], ["Co", "4e", 0, 0.4235, 0.25], ["Co", "8f", 0.2475, 0.1599, 0.2505], ["C", "4c", 0.25, 0.25, 0], ["C", "8f", 0.0827, 0.2472, 0.5004]], "relaxed_in": "r²SCAN", "before_relaxation": {"source": "a calculated one from the Open Quantum Materials Database", "space_group": "C2/c", "cell": {"a": 8.754, "b": 5.036, "c": 12.661, "beta": 103.56}, "sites": [["Ta", "8f", 0.0426, 0.0837, 0.879], ["V", "8f", 0.112, 0.4125, 0.0871], ["V", "8f", 0.2232, 0.4169, 0.4127], ["Co", "4e", 0, 0.4312, 0.25], ["Co", "8f", 0.2409, 0.1551, 0.25], ["C", "4c", 0.25, 0.25, 0], ["C", "8f", 0.0817, 0.2455, 0.4998]]}}, "notes_on_the_results": {"notes": ["Through its 3 C, Ta shares edges with 1 Ta and 2 V, and corners with 1 Ta (Ta–C–Ta 180°) and 8 V. Through its 3 C, each V shares edges with 1 Ta and 2 V, and corners with 4 Ta and 5 V (V–C–V 93 to 180°). That count leaves out Co.", "The formation energy is relative to bcc Ta, bcc V, ferromagnetic fcc Co (lower in r²SCAN than its usual form) and graphite.", "The V₂C in the mixture lies 9 meV per atom below a measured form, which is in space group Pbcn (COD 1533881)."]}, "run_times": {"relaxation_and_ground_state": ["The learned potential PET-OMat, first guess at the structure, which DFT may not use (24 atoms): 12 s on 4 vCPUs (AMD EPYC).", "r²SCAN single point (24 atoms, 36 k-points, spin-polarised): 45 s on 4 vCPUs (Intel Xeon).", "r²SCAN single point, 27 runs: from 14 s (24 atoms, 192 k-points, light settings) to 5.6 min (24 atoms, 360 k-points, spin-polarised) on 16 vCPUs, summing to 43 min.", "r²SCAN relaxation, 5 runs (24 atoms, 180 k-points, spin-polarised): from 55 s (7 steps) to 4.2 min (5 steps) on 16 vCPUs, summing to 11 min.", "r²SCAN single point with band energies (24 atoms, 363 k-points, bands at 265 k-points, spin-polarised): 2.9 min on 16 vCPUs (Intel Xeon).", "r²SCAN single point with density of states (24 atoms, 72 k-points, 576-point k-mesh for the density of states, spin-polarised): 93 s on 16 vCPUs (Intel Xeon).", "r²SCAN+SOC single point with density of states (24 atoms, 72 k-points, 576-point k-mesh for the density of states): 3.6 min on 16 vCPUs (Intel Xeon).", "Together these used 17 vCPU-hours."]}}